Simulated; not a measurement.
{"formula": "LuTiO3", "space_group": "Cc", "property": "effective masses", "method": {"name": "r²SCAN+U without spin–orbit coupling or phonons, as the bare bands' conductivity masses, averaged over each edge's carriers at 300 K", "program": "The DFT code and BoltzTraP2 26.3.1"}, "notes": ["A carrier's mass is the harmonic mean over directions.", "The distance to the next band is the least at one k-point, among the states within 0.1 eV of the edge.", "A density-of-states mass is that of one band with both spins which would hold as many carriers.", "r²SCAN puts lutetium's filled 4f level too high, so it may form the valence top here or mix into it, where a real crystal's doesn't.", "The moments are held in their order, which a real crystal may have lost at 300 K. Another order, even of nearly the same energy, can halve or double a heavy mass.", "Values are capped at 50 mₑ. A heavier mass is only rough, and the interpolation's noise can make it far too light.", "These masses can depend strongly on the U, and with the same U two codes differed by a quarter in one of our tests. Real carriers in such a crystal may hop as small polarons, which are left out.", "Coordinates of k are in the reciprocal axes of the conventional cell.", "The remaining notes are on the crystal's structure and ground state.", "r²SCAN+U can choose the wrong magnetic order, or give one to a crystal that really has none.", "A U can give moments to a compound with one d electron that really has none, as it does the metal SrVO₃, and VO₂, whose ions really pair."], "caution": "Some of these results are doubtful; see the notes after them.", "values": {"electron_mass_mₑ": 3.3, "electron_masses_by_direction_mₑ": {"along b": 2.1, "along a": 2.3, "along c": "over 50"}, "electron_density_of_states_mass_mₑ": 3.6, "effective_density_of_conduction_states_at_300_K_per_cm3": 1.7e+20, "conduction_bottom_at": "Γ", "distance_to_the_next_conduction_band_of_its_spin_eV": 0.0, "distance_to_the_conduction_bottom_of_the_other_spin_eV": 0.1, "hole_mass_mₑ": 22, "hole_masses_by_direction_mₑ": {"along b": 15, "along [101]": 27, "at 7° from [10−1]": 33}, "hole_density_of_states_mass_mₑ": 13, "effective_density_of_valence_states_at_300_K_per_cm3": 1.1e+21, "valence_top_at": "near k = (0.04, 0.56, −0.04)", "distance_to_the_next_valence_band_of_its_spin_eV": 0.0, "distance_to_the_valence_top_of_the_other_spin_eV": 0.34}, "structure": {"cell": {"a": 10.385, "b": 5.989, "c": 11.792, "beta": 90.39}, "sites": [["Lu", "4a", 0, 0.0035, 0], ["Lu", "4a", 0.1619, 0.4967, 0.4563], ["Lu", "4a", 0.328, 0.0053, 0.0021], ["Ti", "4a", 0.1852, 0.1874, 0.7325], ["Ti", "4a", 0.3307, 0.384, 0.2326], ["Ti", "4a", 0.4721, 0.1896, 0.7332], ["O", "4a", 0.0061, 0.0061, 0.7134], ["O", "4a", 0.0082, 0.347, 0.0707], ["O", "4a", 0.1553, 0.4873, 0.2599], ["O", "4a", 0.1634, 0.1467, 0.9023], ["O", "4a", 0.1647, 0.1937, 0.561], ["O", "4a", 0.317, 0.357, 0.0684], ["O", "4a", 0.3311, 0.0185, 0.2086], ["O", "4a", 0.346, 0.3199, 0.3925], ["O", "4a", 0.4795, 0.1804, 0.8968]], "relaxed_in": "r²SCAN+U (U = 1.4 eV on Ti)", "starting_structure": "a guess, made by putting other elements into another crystal's structure, and relaxing or resizing it with learned potentials"}, "ground_state": {"method": "r²SCAN+U", "program": "dft", "energy_above_hull_meV_per_atom": 21, "magnetic_order": "ferromagnetic", "kind_of_order_is_decided_in_this_method": false}, "notes_on_the_results": {"notes": ["Electrons, whose edge lies at Γ: 2.11 mₑ along b, 2.26 along a and 640 along c, with a harmonic mean of 3.27. Their density-of-states mass, that of one band with both spins which would hold as many carriers as all their valleys do, is 3.64 mₑ. At the edge's own wavevector, the next band of its spin lies 0.01 eV higher. Among the states within 0.1 eV of the edge, that vertical distance falls to zero. The other spin's edge lies about 0.10 eV higher.", "The gap of these bands, 0.87 eV, is well under HSE06's, 1.56, but HSE06 can overstate the gaps of such compounds, so either may be the nearer.", "The remaining notes are on the crystal's structure and ground state.", "The crystal lies 21 meV per atom above another structure of this formula, one from the Materials Project in space group Pnma.", "The magnetic order is undecided, since the lowest states are too close to rank with confidence."], "on_the_method": {"known_error": "We have no test on magnets or on bands as narrow as its electrons' and holes', whose masses depend strongly on the functional and the U, and whose real carriers often hop as small polarons."}}, "run_times": {"this_property": ["r²SCAN+U single point with band energies, 8 runs (30 atoms, 120 k-points, spin-polarised): from 77 s (bands at 1 k-point) to 4.5 min (bands at 244 k-points) on 16 vCPUs (AMD EPYC), summing to 22 min.", "BoltzTraP2, band interpolation and Boltzmann transport (30 atoms, 15 bands, 289 irreducible k-points): 6 s on 4 vCPUs (AMD EPYC).", "Together these used 5.9 vCPU-hours."]}}